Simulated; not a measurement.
{"formula": "Mn2Pt3Ga", "space_group": "C2/m", "property": "magnetic ground state among collinear orders", "method": {"name": "r²SCAN", "program": "dft", "known_error": "On metals of V to Ni other than oxides and halides in our tests, it told rightly whether a magnet has a net moment or is an antiferromagnet in 82 of 96, made strong magnets' net moments 14% too large on average, and gave moments to 13 of 22 that have no magnetic order. Its competing phases and elements may have used any of our builds. Put on one zero, their energies agreed within 0.13 meV per atom in nine of ten, but about one magnetic run in fifty ended in another state."}, "notes": ["The moments are spins alone, and a site's is that within a sphere whose radius is about 0.4 of its atom's shortest bond.", "A label such as Mn1 counts that element's sites, in the structure's order.", "The values with spin–orbit coupling rest on a further run, with no atom moved and the spins started along c. All the others leave it out.", "The polarisation is averaged over about 0.1 eV.", "Moments that are too large can reverse the polarisation's sign, as they do in iron.", "In our tests r²SCAN made most magnetic metals' net moments too large, a few by over half. A weak moment can be several times too large, and even a large one may not be real.", "r²SCAN's large moments on Mn made several metals' volumes over 5% too large in our tests."], "caution": "Some of these results are doubtful; see the notes after them.", "structure": {"cell": {"a": 8.305, "b": 4.017, "c": 10.829, "beta": 77.35}, "sites": [["Mn", "2a", 0, 0, 0], ["Mn", "2c", 0, 0, 0.5], ["Mn", "4i", 0.3394, 0, 0.1622], ["Pt", "4i", 0.0043, 0, 0.2523], ["Pt", "4i", 0.3309, 0, 0.9142], ["Pt", "4i", 0.3322, 0, 0.4156], ["Ga", "4i", 0.3301, 0, 0.6673]], "relaxed_in": "r²SCAN", "starting_structure": "a calculated one from the Alexandria database"}, "values": {"magnetic_order": "ferrimagnetic", "kind_of_order_is_decided_in_this_method": true, "net_moment_μB_per_formula_unit": 4.35, "magnetisation_T": 0.58, "site_moments_μB": {"Mn1": -4.04, "Mn2": 3.99, "Mn3": 3.99, "Pt1": 0.14, "Pt2": 0.08, "Pt3": 0.16, "Ga": -0.03}, "spin_polarisation_at_fermi_level_percent": 0, "with_spin_orbit": {"sizes_of_spin_moments_μB": {"Mn": 3.99, "Pt": 0.13}, "net_spin_moment_μB_per_formula_unit": 4.32}, "without_it_on_the_same_k_points": {"sizes_of_spin_moments_μB": {"Mn": 4.0, "Pt": 0.13}, "net_spin_moment_μB_per_formula_unit": 4.34}, "list_of_orders_from_another_structure_or_filling": [{"order": "spins opposed in all of the Mn1–Mn3 pairs at 2.89 Å, none at 3.20 Å and all of the Mn2–Mn3 pairs at 4.32 Å", "energy_meV_per_magnetic_atom": -50}, {"order": "spins opposed in all of the Mn1–Mn3 pairs at 2.89 Å, none at 3.20 Å and none of the Mn2–Mn3 pairs at 4.32 Å", "energy_meV_per_magnetic_atom": -48}, {"order": "the ground state's order (spins opposed in all of the Mn1–Mn3 pairs at 2.89 Å, all at 3.20 Å and none of the Mn2–Mn3 pairs at 4.32 Å)", "energy_meV_per_magnetic_atom": -35}, {"order": "parallel spins", "energy_meV_per_magnetic_atom": 0}]}, "ground_state": {"method": "r²SCAN", "program": "dft", "energy_above_hull_meV_per_atom": 23}, "notes_on_the_results": {"notes": ["By their coarse meshes of k-points, the list's energies can be several meV off.", "The runs in the list of orders had another structure, spin state or filling of the orbitals than the ground state, so their energies don't measure the coupling of its spins.", "The crystal's relaxation moved far from the starting structure.", "Spins are opposed in all of the Mn1–Mn3 pairs at 2.81 Å and in all at 3.63 Å.", "This is the lowest state found from 14 collinear starts. The list's distances and energies, per Mn, are from rougher runs with fewer k-points, on the structure to which parallel spins first relaxed. With the two compared states relaxed and with the full k-points, this state lies 75 meV per Mn below parallel spins. The order that is lowest in the list was relaxed too, and ended clearly higher. The list leaves out further states, from −23 up.", "This order ends lower than in the list, after a relaxation that strains the crystal by up to 12.1% and shifts atoms by up to 0.07 Å.", "Parallel spins gain 101 meV per Mn by a distortion that changes the crystal's symmetry, to which an opposed order led, and the comparison allows for that."]}}